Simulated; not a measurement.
{"formula": "SrSO3", "space_group": "Pnma", "property": "refractive index and optical absorption", "method": {"name": "r²SCAN by independent particles, moved to HSE06's gap, without excitons, local fields, phonons or spin–orbit coupling", "program": "our DFT code", "known_error": "In our tests on 54 crystals with direct gaps over 1.2 eV, it missed the refractive index measured below the gap by 3% on average, while Abbe numbers were about a quarter too high, and absorption near the edge was often only half the measured."}, "notes": ["The onsets share the error of HSE06's gap. In our tests on 19 crystals other than halides to which it gave over 6 eV, HSE06 missed the measured gap, mostly an edge of absorption, by 0.65 eV on average, and was usually too narrow.", "Coordinates of k are in the reciprocal axes of the conventional cell.", "The remaining notes are on the crystal's structure and ground state.", "The gap in r²SCAN is typically 20 to 30% too narrow, by our tests."], "caution": "The crystal's structure or ground state is in some doubt; see the notes after the results.", "values": {"refractive_index_at_long_wavelengths": 1.74, "electronic_permittivity": 3.04, "refractive_index_at_589_nm": 1.76, "refractive_index_at_589_nm_by_polarisation": {"along a": 1.73, "along b": 1.79, "along c": 1.77}, "birefringence_at_long_wavelengths": 0.054, "birefringence_at_589_nm": 0.057, "abbe_number": 54, "onset_of_direct_absorption_at_1_per_μm_eV": 6.26, "onset_above_band_gap_eV": 0.02, "onset_of_direct_absorption_at_10_per_μm_eV": 6.41, "direct_absorption_at_589_nm_per_μm": 0, "efficiency_of_an_ideal_solar_cell_0.5_μm_thick_by_direct_absorption_percent": 0.0}, "structure": {"cell": {"a": 12.094, "b": 5.272, "c": 4.437}, "sites": [["Sr", "4c", 0.1388, 0.25, 0.0525], ["S", "4c", 0.4143, 0.25, 0.0083], ["O", "4c", 0.4377, 0.25, 0.6676], ["O", "8d", 0.1621, 0.5212, 0.5554]], "relaxed_in": "r²SCAN", "starting_structure": "a guess, made by putting other elements into another crystal's structure, and relaxing or resizing it with learned potentials"}, "ground_state": {"method": "r²SCAN", "program": "our DFT code", "energy_above_hull_meV_per_atom": 71, "magnetic_order": "none"}, "notes_on_the_results": {"notes": ["Every transition is moved up by 1.05 eV, which makes the least direct gap 6.26 eV, as in HSE06. That is also its band gap, to within 0.02 eV.", "The transition across r²SCAN's least direct gap, at the zone-boundary point k = (0, 0.5, 0.5), is weak: its Kane energy 2|p|²/m is 0.74 eV, as a mean over polarisations (0.00 along a, 1.4 along b and 0.87 along c). Several states lie at each end, and the Kane energy is summed over those at one end. The first transition at that point whose mean Kane energy is 1 eV or more lies 0.65 eV higher.", "The polarisations' onsets lie close together: their spread, from where one reaches 1 per μm to where all do, is 0.06 eV.", "Up to 13 eV, the mean ε₂, smoothed by 0.1 eV, has peaks of 2.7 at 8.2 eV and 3.0 at 10.2 eV.", "The remaining notes are on the crystal's structure and ground state.", "Only estimates put some other structures of this formula higher, so one may still be lower. They rest partly on a stored DFT result in ABINIT's r²SCAN, shifted by a fit to the scale of our DFT code's r²SCAN, and partly on a structure that a learned potential relaxed, and DFT didn't."]}, "run_times": {"this_property": ["Our DFT code, HSE06 single point with band energies (20 atoms, 30 k-points, bands at 7 k-points): 17 s on 16 vCPUs (AMD EPYC).", "Our DFT code, r²SCAN single point with independent-particle optics (20 atoms, 60 k-points, 30-point k-mesh for the optics, 149 bands, k·p interpolation between the k-points): 76 s on 4 vCPUs (AMD EPYC).", "Our DFT code, r²SCAN single point with independent-particle optics (20 atoms, 60 k-points, 1 k-point for the optics, 59 empty bands): 22 s on 4 vCPUs (AMD EPYC).", "Together these used 11 vCPU-minutes."]}}